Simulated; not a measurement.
{"material": "A free film of polar orthorhombic (Pca2₁) ZrO2 with (011) faces, 8 layers of cations thick, at its crystal's own lattice, with 5 × (H2O taken up) on each face of the cell", "series": ["A free film of polar orthorhombic (Pca2₁) ZrO2 with (011) faces, 8 layers of cations thick, at its crystal's own lattice, with both faces ended alike. What changes is the ending.", "A free film of a compound in the phase polar orthorhombic (Pca2₁) with (011) faces, 8 layers of cations thick, at its crystal's own lattice, with 5 × (H2O taken up) on each face of the cell. What changes is the compound.", "A free film of ZrO2 with faces that come from the fluorite cube's {110}, 8 layers of cations thick, at its crystal's own lattice, with 5 × (H2O taken up) on each face of the cell. What changes is the phase and its face.", "A free film of polar orthorhombic (Pca2₁) ZrO2 with (011) faces, 8 layers of cations thick, at its crystal's own lattice, with n × (H2O taken up) on each face of the cell. What changes is the number n."], "method": "Plane-wave PAW DFT in VASP 6.6.1, with static nuclei and a 600 eV cutoff, on a neutral periodic film of Zr16O42H20 with 14 Å of vacuum and a dipole correction. It was cut from the crystal's r²SCAN+rVV10 structure (indexed on a cell of 5.273, 5.062 and 5.085 Å at 90.0°, 90.0° and 90.0°), with a face of 5.273 × 7.175 Å at 90.0°. Energies are on a 2×1 k-mesh that is shifted off Γ. Levels are on a 2×2 one with Γ, which can miss a band's edge, and so are HSE06's energies, as differences from r²SCAN+rVV10's. One-shot HSE06 is HSE06's energy and levels on r²SCAN+rVV10's orbitals, without self-consistency. There is no vibrational energy, substrate or electrode. The learned potential PET-MAD, with an electrostatic term of ours, relaxed 2405 arrangements of a face on 1 cut of the crystal, with the inside held, and then 48 whole films. With its steps, r²SCAN+rVV10 relaxed 6 structures, and this is the lowest that keeps the phase. The others ended +0.01, +0.05, +0.13, +0.14 and +0.20 eV from it. No larger cell was searched, and no other phase unless the film fell into it. Every atom was free, with no symmetry. The other functionals' values are single points on that structure and on its crystal's. By our own marks, a film keeps its phase if at most a twentieth of its middle layers' bonds break, as few are new, and as vectors they lie within 0.35 Å of the crystal's on average. A bond that moves by over 1.2 Å counts as broken.", "known_errors": ["r²SCAN+rVV10's adsorption energies of water, with no vibrations, against 10 heats measured on oxides' powders: 39% off on average (our mark is 25%), and 10 are too large in size; the changes between them are 59% off (mark 50%), and 26 of 33 go the right way. This missed our marks.", "r²SCAN+rVV10's adsorption energies of water and ammonia, with no vibrations, against 6 from thermal desorption off single faces of TiO2 and MgO: 24% off on average (our mark is 25%), and 5 are too large in size; the changes between them are 40% off (mark 50%), and 6 of 6 go the right way. This met our marks.", "r²SCAN+rVV10's surface energies with water, against 7 measured on powders: 62% off on average (our mark is 25%), and 0 are too large in size; the changes between them are 92% off (mark 50%), and 13 of 17 go the right way. This missed our marks.", "The crystals' ionisation energies in HSE06, one-shot or self-consistent, against 9 from photoemission on oxides and GaN: 7% off on average (our mark is 10%), and 3 are too large in size; the changes between them are 71% off (mark 50%), and 24 of 27 go the right way. This missed our marks.", "A search with twice the effort, from another seed, found a lower form, by over 0.02 J/m², in 3 of 34 films with an ending or moved ions that keep their phase. The largest gain was 0.09 J/m², or 8% of their mean surface energy.", "The records give the forms so found, but a film with no such start may have missed as much.", "With hydrogen on the faces, the levels depend on which of several nearly tied arrangements is lowest. In 33 of our first 94 watered films with several forms, those within 0.1 eV of each other differed by over 0.5 eV in the vacuum's step, and by up to 1.9 eV, or 30% of an ionisation energy.", "In PBEsol, Quantum ESPRESSO's energies for each area differ from VASP's by 1.1% on average, in 82 of our bare films.", "On average over the 319 of our bare ZrO2 films that had both, one-shot HSE06 differs from self-consistent HSE06 by 0.2% in the energy for each area, +0.05 eV (+0.6%) in the ionisation energy and +0.12 eV (+2.4%) in the gap."], "doubts": ["Some of these results are doubtful; see the notes after them."], "thickness_at_the_crystal's_density_nm": 1.43, "r²SCAN+rVV10_phase": "Of the 81 bonds that its middle has as cut, it has broken 0, and it has made 1 new. As vectors they lie 0.16 Å from the crystal's. The coordination there is 6.5. So it keeps its phase.", "energies": {"about": "The film's energy over that of its crystal and the gases, for the area of its two faces, so it's their mean. The cell takes up 10 H2O, as free molecules at 0 K.", "excess_energy_J_per_m2": {"r²SCAN+rVV10": -0.648, "r²SCAN": -0.615, "PBEsol": -0.758, "LDA": -1.312, "one-shot HSE06": -0.435}, "the_compound's_usual_phase": "monoclinic (P2₁/c)", "the_film's_energy_over_that_phase's_crystal_and_the_gases_meV_per_cation": {"r²SCAN+rVV10": -156.4, "r²SCAN": -131.6, "PBEsol": -171.3, "LDA": -347.2, "one-shot HSE06": -66.2}, "its_own_crystal's_part_of_that_meV_per_cation": {"r²SCAN+rVV10": 34.8, "r²SCAN": 50.0, "PBEsol": 52.3, "LDA": 40.1, "one-shot HSE06": 62.4}, "coverage": "13.22 × (H2O taken up) per nm²", "energy_of_the_change_from_the_bare_film_eV": {"for": "each (H2O taken up)", "r²SCAN+rVV10": -1.221, "r²SCAN": -1.089, "PBEsol": -1.101, "LDA": -1.471, "one-shot HSE06": -0.946, "methods_agree_on_the_sign": "yes"}}, "r²SCAN+rVV10_stress": {"about": "The film's stress beyond its crystal's, as the mean of its two faces. It's positive where a face would shrink, and x is along the cell's first axis.", "excess_stress_N_per_m": {"xx": -1.05, "yy": -2.56, "xy": 0.02}}, "r²SCAN+rVV10_polarisation": {"the_crystal's_bound_charge_by_formal_charges": "0.91 e on each face of the cell (39 μC/cm²), positive on the bottom", "cations'_mean_shift_against_the_anions_along_x_y_and_the_normal_A": {"in_the_crystal": [0.0, 0.205, -0.204], "in_the_film's_middle": [0.002, 0.194, -0.061]}, "about_that_shift": "The film's is the crystal's, plus the mean change in each middle cation's offset from the centre of the 8 anions that are its nearest in the unstrained crystal.", "that_shift_in_the_middle_along_the_crystal's_as_percent_of_it": 62}, "levels_eV": {"the_top's_vacuum_over_the_bottom's": {"r²SCAN+rVV10": 2.07, "r²SCAN": 2.07, "PBEsol": 1.89, "LDA": 1.92}, "about_the_edges": "Against the vacuum beside each face. The film's own edges are its last filled and first empty levels, wherever in the film they lie. The crystal's edges are those of the bulk, placed by the mean potential at the middle layers' cations, so they leave out surface states and confinement.", "the_film's_own_edges": {"r²SCAN+rVV10": {"top": {"ionisation_energy": 6.67, "electron_affinity": 3.51}, "bottom": {"ionisation_energy": 4.6, "electron_affinity": 1.44}, "gap": 3.15}, "one-shot HSE06": {"top": {"ionisation_energy": 7.43, "electron_affinity": 3.02}, "bottom": {"ionisation_energy": 5.36, "electron_affinity": 0.95}, "gap": 4.41}}, "the_crystal's_edges": {"r²SCAN+rVV10": {"top": {"ionisation_energy": 7.31, "electron_affinity": 2.92}, "bottom": {"ionisation_energy": 5.24, "electron_affinity": 0.85}, "gap": 4.38}, "one-shot HSE06": {"top": {"ionisation_energy": 8.05, "electron_affinity": 2.45}, "bottom": {"ionisation_energy": 5.98, "electron_affinity": 0.38}, "gap": 5.61}}, "change_in_the_crystal's_ionisation_energy_from_the_bare_film_as_the_faces'_mean": {"r²SCAN+rVV10": 0.08, "one-shot HSE06": 0.08, "methods_agree_on_the_sign": "yes"}}, "r²SCAN+rVV10_structure": {"about": "Coordinations are Hoppe's effective ones, with their weighted bond lengths. An anion's charge is Bader's, with its hydrogens'. A face's anions are those down to 1.2 Å under its outer layer of cations.", "space_group_within_0.05_A": "P1", "its_cut_leaves_two_like_faces": false, "the_crystal": {"coordination": 6.8, "bond_A": 2.148, "bader_charge_e": 2.68, "anions": ["4 O on 3 cations at 2.12 Å, -1.33 e", "4 O on 4 cations at 2.19 Å, -1.35 e"]}, "layers_of_cations_from_the_top": {"coordination": [6.5, 6.6, 6.5, 6.4, 6.5, 6.5, 6.8, 6.5], "bond_A": [2.132, 2.137, 2.138, 2.131, 2.135, 2.135, 2.147, 2.134], "bader_charge_e": [2.7, 2.68, 2.68, 2.68, 2.68, 2.68, 2.69, 2.69]}, "spacings_between_them_A": [1.803, 1.779, 1.802, 1.821, 1.795, 1.86, 1.638], "their_changes_from_the_crystal's_percent": [0.5, -0.8, 0.5, 1.5, 0.1, 3.7, -8.7], "each_face's_anions_and_any_foreign_ones_inside": {"top": ["2 O on 3 cations at 2.08 Å, -1.29 e", "2 OH on 1 cation at 2.07 Å, -0.66 e", "2 OH on 2 cations at 2.17 Å, -0.71 e", "2 OH2 on 0 cations, -0.01 e", "1 OH2 on 1 cation at 2.32 Å, +0.01 e"], "bottom": ["2 O on 3 cations at 2.09 Å, -1.31 e", "2 OH on 1 cation at 2.13 Å, -0.69 e", "1 OH on 2 cations at 2.18 Å, -0.71 e", "1 OH on 3 cations at 2.26 Å, -0.69 e", "2 OH2 on 0 cations, -0.01 e", "1 OH2 on 1 cation at 2.32 Å, -0.02 e"]}, "cell_A": [[5.273, 0.0, 0.0], [0.0, 7.175, 0.0], [0.0, 0.0, 35.2]], "fractional_positions": {"H": "0.4594 0.9320 0.8012; 0.1664 0.7099 0.7680; 0.5006 0.8419 0.7602; 0.1512 0.5037 0.7565; 0.2595 0.1452 0.7523; 0.7643 0.6414 0.7471; 0.6577 0.1066 0.7471; 0.0193 0.2335 0.7318; 0.8364 0.9966 0.7016; 0.1869 0.9338 0.6943; 0.6890 0.7118 0.3064; 0.6628 0.2665 0.2938; 0.4984 0.9513 0.2740; 0.9017 0.4181 0.2583; 0.3695 0.4006 0.2577; 0.8494 0.8598 0.2557; 0.2531 0.8907 0.2496; 0.4505 0.2048 0.2485; 0.0811 0.6348 0.2406; 0.1603 0.7037 0.1988", "O": "0.4175 0.9496 0.7749; 0.0550 0.6030 0.7684; 0.6021 0.6832 0.7361; 0.2090 0.2476 0.7354; 0.7308 0.1754 0.7259; 0.3704 0.9580 0.6920; 0.8841 0.8984 0.6827; 0.2814 0.4978 0.6805; 0.7587 0.4505 0.6738; 0.1523 0.2126 0.6424; 0.6428 0.1457 0.6316; 0.2304 0.7494 0.6299; 0.7363 0.7160 0.6247; 0.3562 0.4680 0.5899; 0.8638 0.4014 0.5812; 0.2741 0.0005 0.5786; 0.7779 0.9630 0.5727; 0.1512 0.7196 0.5392; 0.6474 0.6573 0.5292; 0.2281 0.2492 0.5269; 0.7262 0.2151 0.5230; 0.3646 0.9676 0.4891; 0.8692 0.9089 0.4766; 0.2911 0.5005 0.4759; 0.7872 0.4657 0.4723; 0.1485 0.2205 0.4381; 0.6370 0.1505 0.4256; 0.2339 0.7527 0.4248; 0.7315 0.7160 0.4193; 0.3327 0.4778 0.3798; 0.8590 0.3957 0.3796; 0.2727 0.0067 0.3754; 0.7760 0.9714 0.3652; 0.1898 0.7408 0.3304; 0.6820 0.6273 0.3283; 0.2634 0.2417 0.3240; 0.7662 0.2430 0.3167; 0.7880 0.9108 0.2794; 0.0396 0.4871 0.2697; 0.3127 0.9816 0.2690; 0.5209 0.3300 0.2503; 0.0976 0.7476 0.2227", "Zr": "0.4723 0.2488 0.6826; 0.5489 0.7036 0.6792; 0.0309 0.4900 0.6340; 0.9767 0.9771 0.6254; 0.4739 0.7429 0.5804; 0.5318 0.2275 0.5779; 0.9776 0.4769 0.5282; 0.0318 0.9942 0.5277; 0.4816 0.2411 0.4773; 0.5388 0.7297 0.4751; 0.0344 0.4974 0.4286; 0.9740 0.9849 0.4219; 0.4776 0.7557 0.3751; 0.5362 0.2330 0.3697; 0.0424 0.4781 0.3303; 0.0477 0.0054 0.3214"}}, "notes_on_the_results": {"doubts": ["By formal charges, the crystal's polarisation and any moved ions leave over 11 μC/cm² on each face. So its energy and stress include those of the field and the changed polarisation throughout it, and aren't its faces' own.", "The bare film that its change counts from is only metastable, 0.37 J/m² over one that has left the phase, in r²SCAN+rVV10.", "Some of its molecules are on no cation, and can turn at little cost, so its levels and the vacuum's step are those of just one of many nearly tied arrangements."]}, "run_times": ["a crystal's r²SCAN+rVV10 relaxation in VASP, with steps from PET-MAD, 10 runs (12 to 24 atoms): 274 to 1,537 s each on 16 vCPUs (AMD EPYC, Intel Xeon).", "a search of the faces with the learned potential PET-MAD, 5 runs (48 to 78 atoms): 338 to 2,201 s each on 16 vCPUs (AMD EPYC).", "a film's r²SCAN+rVV10 relaxation in VASP, with steps from PET-MAD, 12 runs (48 to 78 atoms): 607 to 2,291 s each on 16 vCPUs (AMD EPYC, Intel Xeon).", "relaxations with the learned potential PET-MAD, 2 runs (48 to 78 atoms): 50 to 53 s each on 8 vCPUs (Intel Xeon).", "a film's single points in VASP, in r²SCAN+rVV10, r²SCAN, PBEsol and the LDA, with Bader's charges by critic2, 2 runs (48 to 78 atoms): 622 to 1,466 s each on 16 vCPUs (Intel Xeon).", "a film's one-shot HSE06 single point in VASP, after one in r²SCAN+rVV10, 2 runs (48 to 78 atoms): 748 to 1,115 s each on 16 vCPUs (AMD EPYC).", "a crystal's single points in VASP, in r²SCAN+rVV10, r²SCAN, PBEsol and the LDA, with Bader's charges by critic2 (12 atoms): 174 s on 8 vCPUs (AMD EPYC).", "a crystal's one-shot HSE06 single point in VASP, after one in r²SCAN+rVV10, 3 runs (12 atoms): 171 to 197 s each on 8 vCPUs (AMD EPYC).", "a crystal's single points in VASP, in r²SCAN+rVV10, r²SCAN, PBEsol and the LDA, with Bader's charges by critic2, 2 runs (12 atoms): 179 to 240 s each on 16 vCPUs (AMD EPYC).", "a film's HSE06 single point in VASP, after one in r²SCAN+rVV10 (48 atoms): 6,086 s on 32 vCPUs (AMD EPYC).", "a crystal's HSE06 single point in VASP, after one in r²SCAN+rVV10 (12 atoms): 850 s on 32 vCPUs (AMD EPYC).", "a crystal's r²SCAN+rVV10 relaxation in VASP, with steps from PET-MAD, 2 runs (12 atoms): 330 to 446 s each on 8 vCPUs (Intel Xeon).", "a molecule's r²SCAN+rVV10 relaxation in VASP, and its single points in the other functionals (3 atoms): 457 s on 16 vCPUs (AMD EPYC)."]}